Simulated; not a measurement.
{"formula": "YBiS3", "space_group": "P2_1/m", "property": "lattice thermal conductivity", "of": {"temperature_K": 600}, "method": {"name": "the phonons' Boltzmann equation with three-phonon, four-phonon and isotope scattering, and wave-like tunnelling between branches, on forces from r²SCAN+rVV10", "program": "The DFT code, phono3py 4.13 and FourPhonon 1.3, with our own scripts for the force constants", "known_error": "In our test of r²SCAN+rVV10 near 300 K on 14 crystals of layers or chains, and none of molecules, it was typically a factor of 1.4 from the measured value, and mostly too high."}, "notes": ["The crystal is taken as perfectly ordered, and any mixing of its elements on one kind of site, as in a solid solution, would usually lower the conductivity, and greatly if their masses differ widely.", "The conductivity is a mean over directions, for the perfect lattice as it is at 0 K, whether or not that survives to this temperature.", "The force constants were fitted to the forces in 142 randomly displaced supercells, with Born charges found by perturbation theory with r²SCAN.", "The strongest bonds set the cubic forces' share, which says little of a loosely held atom.", "The carriers' medians are weighted by the heat that each mode carries, and that of the free path needn't be the product of the other two. These medians follow whichever modes still carry the heat, so more scattering can raise them.", "Branches are counted from the lowest at each wavevector.", "The phonons' mesh has 945 wavevectors, and a listed mode's share of the heat is that of all its equivalent wavevectors together. The modes nearest Γ also stand for the longer waves that the mesh misses, so their shares, and those of the lowest frequencies, depend on the mesh.", "Tunnelling between branches is in the conductivity, and is left out of the shares of the heat and of the medians.", "Wavevectors q are in the reciprocal axes of the conventional cell.", "The vibrations are calculated without spin–orbit coupling, which can shift them with such heavy atoms.", "The remaining notes are on the crystal's structure and ground state.", "Without spin–orbit coupling, the gap in r²SCAN+rVV10 of a compound of Pb, Bi or Po can be far wider than the real one, as it is in PbTe and Bi₂Te₃.", "With spin–orbit coupling a gap in r²SCAN+rVV10 is usually too narrow, so it needn't be nearer the real one than the gap without."], "caution": "Some of these results are doubtful; see the notes after them.", "values": {"conductivity_W_per_m_K": 1.8, "conductivity_by_axis_W_per_m_K": {"a": null, "b": 3.0, "c": null}, "isotopically_pure_conductivity_W_per_m_K": 1.8, "conductivity_in_100_nm_grains_W_per_m_K": 1.3, "frequency_below_which_heat_is_carried_in_100_nm_grains_cm-1": {"50%": 42, "90%": 125}, "percent_of_heat_by_the_lowest_three_branches_in_100_nm_grains": 66, "lattice_thermal_diffusivity_mm2_per_s": 1.1, "isochoric_heat_capacity_MJ_per_m3_K": 1.58, "heat_carriers": {"median_free_path_nm": 24, "median_speed_km_per_s": 1.9, "median_lifetime_ps": 11, "percent_of_heat_capacity_that_carries_half_the_heat": 0.95}, "frequency_below_which_heat_is_carried_cm-1": {"50%": 34, "90%": 98}, "percent_of_heat_by_frequency_cm-1": {"0 to 20": 19, "20 to 40": 40, "40 to 60": 17, "60 to 80": 9, "80 to 100": 6, "100 to 120": 1, "120 to 140": 2, "140 to 160": 1, "over 160": 5}, "percent_of_heat_by_branch": {"1": 23, "2": 28, "3": 24, "4": 2, "5": 2, "6": 4, "7 to 30": 17}, "modes_that_carry_the_most_heat": [{"branch": 3, "at": "q = (0, 1/15, 0)", "equivalent_wavevectors": 2, "frequency_cm-1": 24, "speed_km_per_s": 4.1, "lifetime_ps": 36, "percent_of_heat": 2.6}, {"branch": 3, "at": "q = (1/9, 0, 0)", "equivalent_wavevectors": 2, "frequency_cm-1": 22, "speed_km_per_s": 4.2, "lifetime_ps": 34, "percent_of_heat": 2.3}, {"branch": 3, "at": "q = (0, 1/15, 1/7)", "equivalent_wavevectors": 4, "frequency_cm-1": 26, "speed_km_per_s": 3.7, "lifetime_ps": 24, "percent_of_heat": 2.3}, {"branch": 2, "at": "q = (0, 1/15, 0)", "equivalent_wavevectors": 2, "frequency_cm-1": 13, "speed_km_per_s": 2.4, "lifetime_ps": 82, "percent_of_heat": 2.1}, {"branch": 3, "at": "q = (1/9, 1/15, 0)", "equivalent_wavevectors": 4, "frequency_cm-1": 32, "speed_km_per_s": 3.9, "lifetime_ps": 19, "percent_of_heat": 2.1}, {"branch": 2, "at": "q = (1/9, 0, 0)", "equivalent_wavevectors": 2, "frequency_cm-1": 13, "speed_km_per_s": 2.4, "lifetime_ps": 91, "percent_of_heat": 2.0}, {"branch": 2, "at": "q = (1/9, 1/15, 0)", "equivalent_wavevectors": 4, "frequency_cm-1": 18, "speed_km_per_s": 2.4, "lifetime_ps": 41, "percent_of_heat": 1.6}, {"branch": 2, "at": "q = (0, 1/15, 1/7)", "equivalent_wavevectors": 4, "frequency_cm-1": 17, "speed_km_per_s": 2.2, "lifetime_ps": 39, "percent_of_heat": 1.4}], "heat_capacity_weighted_anharmonic_linewidth_percent_of_frequency": 4.1, "cubic_forces_at_classical_thermal_displacements_percent_of_harmonic": 26, "four_phonon_percent_of_heat_carrying_phonons_scattering": 9, "tunnelling_percent_of_conductivity": 10}, "structure": {"cell": {"a": 7.118, "b": 3.995, "c": 9.071, "beta": 90.48}, "sites": [["Y", "2e", 0.0751, 0.25, 0.1959], ["Bi", "2e", 0.4149, 0.25, 0.8017], ["S", "2e", 0.096, 0.25, 0.6577], ["S", "2e", 0.4174, 0.25, 0.3399], ["S", "2e", 0.7824, 0.25, 0.9899]], "relaxed_in": "r²SCAN+rVV10", "starting_structure": "a calculated one from the Alexandria database"}, "ground_state": {"method": "r²SCAN+rVV10", "program": "dft", "energy_above_hull_meV_per_atom": 53, "magnetic_order": "none"}, "notes_on_the_results": {"notes": ["The lowest value by direction isn't settled, since much of it is tunnelling between modes, which this method overestimates across weakly bound layers or chains. So only the highest counts as a value.", "The conductivity would be 10% higher without four-phonon scattering, and 4% lower in the relaxation-time approximation.", "Our own correction for the longest sound waves, which phono3py's mesh samples poorly, gives 11% of the conductivity.", "The grains' walls are taken to scatter every phonon. The conductivity in grains includes 0.18 W/(m K) of tunnelling, which was calculated again with the walls' scattering added to the modes' widths.", "Tunnelling isn't calculated again for the mean values without four-phonon scattering and with one isotope of each element, but is held at 0.18 W/(m K).", "By the fitted force constants, the lowest optical mode at Γ is 46 cm⁻¹, moving the atoms mostly along b, with 91% of its kinetic energy on Bi; and the lowest mode of the waves that double the cell, at q = (0, 0, 1/2), is 20 cm⁻¹, moving the atoms mostly along b, with 56% of its kinetic energy on Bi, 22% on S and 22% on Y. Under 40 cm⁻¹ the fit can be off by tens of cm⁻¹, and can hide a weak instability. A mode can be low because its atoms are heavy, so these shares needn't show which atom is held most loosely.", "At 600 K its phonons are strongly damped. Heat then also shifts their frequencies, which is left out, and can change the value by a third or more.", "A separate calculation of its harmonic spectrum, by frozen waves, found no imaginary mode at its own wavevectors."]}, "run_times": {"this_property": ["Drawing of randomly displaced supercells: 2 s on 4 vCPUs (AMD EPYC).", "r²SCAN+rVV10 single point, 142 runs: from 6 s (30 atoms, 8 k-points) to 33 s (50 atoms, 24 k-points) on 16 vCPUs (AMD EPYC), summing to 25 min.", "r²SCAN+rVV10 single point, 4 runs (40 atoms, 4 k-points): 17 to 19 s each on 4 vCPUs (AMD EPYC), summing to 73 s.", "r²SCAN DFPT permittivity and Born charges with their ground state (10 atoms, 60 k-points, further k-points of its own for the field's response): 22 s on 16 vCPUs (AMD EPYC).", "phono3py and FourPhonon, phonon Boltzmann transport with three-phonon scattering and randomly sampled four-phonon processes, after a fit of force constants to given forces (10 atoms, 945 three-phonon q-points): 5.4 min on 16 vCPUs (AMD EPYC).", "Together these used 8.3 vCPU-hours."]}}